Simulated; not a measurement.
{"formula": "Ba2Si3O8", "space_group": "P2_1", "property": "point defect", "of": {"defect": "As on Si's site", "site": ["Si", "2a", 0.1498, 0.0221, 0.3886]}, "method": {"name": "HSE06 supercell at one k-point, with the atoms relaxed from where r²SCAN left them after a search in PBEsol, and corrected for its size, with r²SCAN's changes of energy in a larger supercell of 208 atoms", "program": "VASP 6.6.1, with our DFT code for the band gap and the permittivities, and pydefect 0.10.1 for the correction", "known_error": "Twenty donors' levels were 0.13 eV from measured ones on average, but the eight deeper than 0.1 eV were 0.3 off and the worst 1.2; those tests had no larger supercell and no relaxation in the hybrid."}, "notes": ["Only the nearest neighbours are listed, so longer bonds may be left out. An element's sites are numbered in the order in which the structure lists them.", "The remaining notes are on the crystal's structure and ground state.", "The gap in r²SCAN is typically 20 to 30% too narrow, by our tests."], "caution": "Some of these results are doubtful; see the notes after them.", "values": {"host_band_gap_eV": 6.28, "stable_charges": [1, -1], "transition_levels": [{"charges": "+1/-1", "above_valence_band_eV": 3.67, "below_conduction_band_eV": 2.61}]}, "structure": {"cell": {"a": 12.47, "b": 4.693, "c": 13.992, "beta": 93.49}, "sites": [["Ba", "2a", 0.0819, 0, 0.1107], ["Ba", "2a", 0.083, 0.9547, 0.6112], ["Ba", "2a", 0.356, 0.4678, 0.5308], ["Ba", "2a", 0.3568, 0.4554, 0.0329], ["Si", "2a", 0.1498, 0.0221, 0.3886], ["Si", "2a", 0.1506, 0.9311, 0.8884], ["Si", "2a", 0.2236, 0.4323, 0.7752], ["Si", "2a", 0.224, 0.5289, 0.2758], ["Si", "2a", 0.4715, 0.5256, 0.812], ["Si", "2a", 0.475, 0.5268, 0.3123], ["O", "2a", 0.0293, 0.9531, 0.4153], ["O", "2a", 0.0309, 0.0097, 0.9152], ["O", "2a", 0.1409, 0.6031, 0.8424], ["O", "2a", 0.1469, 0.356, 0.3475], ["O", "2a", 0.184, 0.8576, 0.2898], ["O", "2a", 0.1898, 0.1003, 0.7923], ["O", "2a", 0.213, 0.4494, 0.1659], ["O", "2a", 0.2135, 0.499, 0.6644], ["O", "2a", 0.2352, 0.9539, 0.9787], ["O", "2a", 0.2347, 0.9815, 0.4778], ["O", "2a", 0.3428, 0.49, 0.8272], ["O", "2a", 0.3457, 0.4971, 0.3253], ["O", "2a", 0.4649, 0.9468, 0.5886], ["O", "2a", 0.4657, 0.9443, 0.0901], ["O", "2a", 0.4962, 0.8587, 0.7855], ["O", "2a", 0.4986, 0.3592, 0.7136]], "relaxed_in": "r²SCAN", "starting_structure": "a calculated one from the Materials Project"}, "ground_state": {"method": "r²SCAN", "program": "our DFT code", "energy_above_hull_meV_per_atom": 0, "magnetic_order": "none"}, "notes_on_the_results": {"notes": ["Charges from +1 to −1 were calculated, in a supercell of 104 atoms whose images lie 9.4 Å apart. There, at one mean-value k-point, away from Γ, VASP relaxed 42 defect structures with PBEsol, and then, with r²SCAN, the best at each charge that the defect held. A relaxation stops, often at its first step in the second functional, once it is predicted to gain under 4 meV more in the first or 8 meV in the second, and that gain is counted. One that runs out of steps may have up to 50 meV left. The size correction (after Kumagai and Oba) uses a static permittivity of 6.8 to 10.0 by axis. Each of three sites of Si had its own search through the charges. The numbers here are for the site Si1, on which the defect costs least in r²SCAN, to within 0.05 eV, at a charge of −1. Of the six sites that Si has, only three were calculated.", "VASP then relaxed the perfect cell and three of the defect's structures in HSE06, on the same lattice. The perfect cell's atoms moved by up to 0.02 Å, which gained 0.03 eV, and the defect's structures were given the same moves beforehand. The valence-band top is the perfect cell's highest level, moved by r²SCAN's step from its k-point to the true top, and the gap of 6.3 eV is HSE06's by our DFT code.", "With r²SCAN, VASP also relaxed the states that are stable or nearly so in a larger supercell, of 208 atoms whose images lie 15.6 Å apart, and corrected them likewise. That changed their energies by 0.00 eV at +1, +0.02 eV at 0 and +0.09 eV at −1. HSE06 wasn't run in that cell, and its energies at those charges are given the same changes.", "As the Fermi level rises through the gap, the defect's charge goes from +1 to −1. (+1/−1) lies 3.67 eV above the valence-band top and 2.61 eV below the conduction-band bottom. It takes more than one electron at once (negative U), and there the charge 0 lies 0.49 eV higher.", "Counting from the valence-band top, the study from r²SCAN's energies, in the same gap, has (+1/−1) at 3.59 eV.", "At a charge of +1, it has 4 O at 1.65 to 1.73 Å, where Si had 4 O at 1.60 to 1.66 Å. At a charge of −1, it has 3 O at 1.74 to 1.84 Å, where Si had 4 O at 1.60 to 1.66 Å (of which 1 O is now 3.20 Å away), and lies 0.6 Å off the site, and 2 O atoms have moved 1.7 to 1.8 Å away from the defect's site.", "The defect's own relaxation in HSE06 gained 0.02 eV at +1, 0.03 eV at 0 and 0.03 eV at −1.", "The following capture's numbers are only for information, and aren't settled, since one of its two states isn't counted as stable. At a charge of −1 the defect can capture a hole from the valence-band top, which frees 3.18 eV. The atoms then move, by 10.4 amu^½ Å in mass-weighted distance, and give 2.20 eV to phonons, so the emission peaks at 0.99 eV. Of that relaxation, 0.40 eV is the correction for the cell's size, mostly for the ions' polarisation beyond it. The motion and its forces are only those within the cell. By the forces that set off that motion, the phonons' mean energy is 36 meV, and so the Huang–Rhys factor is 60. That makes the band 0.67 eV wide at half its height in the cold, and 0.86 eV at 300 K. The two states' parabolas cross 0.11 eV up, which is the classical barrier to capture without light. Any error in HSE06's gap passes into these energies. This capture is at the level (0/−1), 3.18 eV above the valence-band top and 3.10 eV below the conduction-band bottom. That isn't among the levels above, since the state at a charge of 0 misses being stable by 0.49 eV where it comes nearest. In that state, with one unpaired electron and 94% of the atoms' spin on one As and three O, it has 4 O at 1.72 to 2.02 Å, where Si had 4 O at 1.60 to 1.66 Å, and lies 0.3 Å off the site.", "The levels on the other sites are only for information, and are from r²SCAN's energies in the first supercell, counted from HSE06's valence-band top. On Si3 it costs 0.63 eV more in mid-gap, and has (+1/0) unsettled at 3.11 eV; (0/−1) at 3.31 eV. On Si5 it costs 0.79 eV more in mid-gap, and has (+1/−1) at 3.29 eV.", "HSE06 often makes so wide a gap too narrow, by a few tenths of an eV or, in the widest, by over 2 eV, so levels may lie further from one edge or both than is given, and one just inside the true gap may be missed."]}, "run_times": {"this_property": ["Our DFT code, r²SCAN single point (52 atoms, 12 k-points): 16 s on 16 vCPUs (AMD EPYC).", "Our DFT code, HSE06 single point with band energies (52 atoms, 6 k-points, bands at 6 k-points): 6.8 min on 32 vCPUs (AMD EPYC).", "Our DFT code, r²SCAN single point with band energies (52 atoms, 30 k-points, bands at 4 k-points): 24 s on 16 vCPUs (AMD EPYC).", "Our DFT code, r²SCAN DFPT Γ-point phonons, permittivity and Born charges with their ground state (52 atoms, 12 k-points, further k-points of its own for the field's response): 7.2 min on 16 vCPUs (AMD EPYC).", "pydefect, finite-size charge corrections, 51 runs: 2 to 5 s each on 4 vCPUs, summing to 2.4 min.", "Its runs, timed or not, include those on the perfect crystal, and the semilocal search for the defect's structures."]}}